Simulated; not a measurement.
{"formula": "Au5Ga4", "space_group": "I4/m", "property": "relaxed structure and formation energy", "method": {"name": "r²SCAN", "program": "our DFT code", "known_error": "On alloys and other crystals with few anions or none in our tests, it missed measured formation enthalpies by 0.05 eV per atom and volumes by 1.5% on average. Its competing phases and elements may have used any of our builds. Put on one zero, their energies agreed within 0.13 meV per atom in nine of ten, but about one magnetic run in fifty ended in another state."}, "notes": ["A learned potential took the relaxation's first steps, and DFT finished it. No distortion of lower symmetry was looked for, except any that an order of spins or orbitals brings, so the crystal may be unstable against one.", "The values with spin–orbit coupling rest on a further run, with no atom moved. All the others leave it out. In our tests on six compounds, our DFT code and VASP differed by 0.01 eV per atom on average in the coupling's effect on the formation energy.", "The hull is built from a list of measured and predicted phases of these elements, in the same method. Most of those were relaxed by a learned potential and then loosely by DFT, which in a few left the potential's cell as it was.", "In our tests the cohesive energies of 22 transition metals missed by 0.4 eV per atom on average, and a compound carries its elements' errors in proportion.", "The states at the Fermi level are averaged over about 0.1 eV.", "A label such as Au1 counts that element's sites, in the structure's order.", "The formation energy is relative to fcc Au and α-Ga.", "Our list of phases has no other structure of this formula, so none was compared."], "values": {"formation_energy_eV_per_atom": -0.086, "energy_above_hull_meV_per_atom": 115, "cohesive_energy_eV_per_atom": 3.25, "band_gap_eV": 0.0, "states_at_fermi_level_per_eV_per_atom": 0.32, "unenhanced_sommerfeld_coefficient_mJ_per_K2_per_mol_of_atoms": 0.77, "density_g_per_cm3": 11.38, "volume_Å3_per_atom": 20.49, "magnetic_order": "none", "formation_energy_with_spin_orbit_eV_per_atom": -0.097, "band_gap_with_spin_orbit_eV": 0.0, "states_at_fermi_level_with_spin_orbit_per_eV_per_atom": 0.34, "dimensions_of_bonding": 3, "is_polar": false, "nearest_neighbours_Å": {"Au–Ga": 2.45}, "neighbours": {"Au1": "4 Ga at 2.82 Å and 8 Au at 2.90 Å [cuboctahedron]", "Au2": "5 Ga (1 at 2.45, 2 at 2.57 and 2 at 3.02 Å) and 4 Au (2 at 2.90 and 2 at 3.05 Å)", "Ga": "6 Au at 2.45 to 3.02 Å"}, "shortest_distances_of_other_pairs_Å": {"Ga–Ga": 3.63}, "lowest_mixture_of_other_formulas": [{"formula": "Au3Ga2", "space_group": "Pnma", "share_of_atoms": 0.556, "formation_energy_eV_per_atom": -0.187, "structure_is_from": "Alexandria"}, {"formula": "AuGa", "space_group": "Pnma", "share_of_atoms": 0.444, "formation_energy_eV_per_atom": -0.219, "structure_is_from": "the Materials Project"}], "energy_above_that_mixture_meV_per_atom": 115}, "structure": {"cell": {"a": 9.744, "c": 3.884}, "sites": [["Au", "2a", 0, 0, 0], ["Au", "8h", 0.289, 0.4332, 0], ["Ga", "8h", 0.0943, 0.2738, 0]], "relaxed_in": "r²SCAN", "before_relaxation": {"source": "a calculated one from the Alexandria database", "space_group": "I4/m", "cell": {"a": 10.016, "c": 3.834}, "sites": [["Au", "2a", 0, 0, 0], ["Au", "8h", 0.29, 0.4317, 0], ["Ga", "8h", 0.0998, 0.2707, 0]]}}, "notes_on_the_results": {"notes": ["No lower state came from starting with parallel spins."]}, "run_times": {"relaxation_and_ground_state": ["The learned potential PET-MAD, first guess at the structure, which DFT may not use (9 atoms): 14 s on 4 vCPUs (AMD EPYC).", "Our DFT code, r²SCAN single point, 5 runs (9 atoms): from 14 s (180 k-points, spin-polarised, light settings) to 38 s (648 k-points) on 4 vCPUs (Intel Xeon), summing to 1.7 min.", "Our DFT code, r²SCAN relaxation, 2 runs (9 atoms): 6 s (192 k-points, 7 steps) and 10 s (648 k-points, 5 steps) on 16 vCPUs (AMD EPYC).", "Our DFT code, r²SCAN single point with band energies (9 atoms, 320 k-points, bands at 195 k-points): 17 s on 16 vCPUs (Intel Xeon).", "Our DFT code, r²SCAN single point with density of states (9 atoms, 162 k-points, 1,296-point k-mesh for the density of states): 18 s on 16 vCPUs (Intel Xeon).", "Our DFT code, r²SCAN+SOC single point with density of states (9 atoms, 162 k-points, 1,296-point k-mesh for the density of states): 29 s on 16 vCPUs (Intel Xeon).", "Together these used 29 vCPU-minutes."]}}